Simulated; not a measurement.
{"formula": "RbMgVI6", "space_group": "C2", "property": "Bader charges", "method": {"name": "r²SCAN+U+rVV10 (U = 1 eV on V), with Bader's analysis of the density", "program": "our DFT code", "known_error": "In our tests on over 100 crystals, our DFT code's and VASP's mean charges of an element differed by 0.01 e in the median, and by about 0.3 e at most, in perchlorates, where our DFT code's match a calculation with all the electrons."}, "notes": ["A Bader charge is not an oxidation state: in a salt it's usually smaller, and in an alloy it also counts how the atoms share the space.", "Our own script averages the atoms' charges, and gives any maximum of the density on a bond between two like atoms of a non-metal or metalloid to those atoms.", "The values leave out spin–orbit coupling.", "The remaining notes are on the crystal's structure and ground state.", "In our tests on five chlorides and bromides, the gap in r²SCAN with a U was up to 1.5 eV too narrow.", "With spin–orbit coupling a gap in r²SCAN+U+rVV10 is usually too narrow, so it needn't be nearer the real one than the gap without.", "r²SCAN+U+rVV10 can choose the wrong magnetic order, or give one to a crystal that really has none.", "With a U, an order of the d orbitals can distort a crystal far more than it really does."], "caution": "The crystal's structure or ground state is in some doubt; see the notes after the results.", "values": {"mean_charges_e": {"Rb": 0.84, "Mg": 1.68, "V": 1.46, "I": -0.66}, "mean_basin_volumes_Å3": {"Rb": 30.4, "Mg": 6.4, "V": 11.8, "I": 51.0}}, "structure": {"cell": {"a": 7.356, "b": 12.712, "c": 7.927, "beta": 90.54}, "sites": [["Rb", "2a", 0, 0, 0], ["Mg", "2b", 0, 0.3322, 0.5], ["V", "2b", 0, 0.6685, 0.5], ["I", "4c", 0.1278, 0.5051, 0.7069], ["I", "4c", 0.1759, 0.8118, 0.7059], ["I", "4c", 0.1924, 0.1803, 0.7055]], "relaxed_in": "r²SCAN+U+rVV10 (U = 1 eV on V)", "starting_structure": "a calculated one from the Alexandria database"}, "ground_state": {"method": "r²SCAN+U+rVV10", "program": "our DFT code", "energy_above_hull_meV_per_atom": 56, "magnetic_order": "ferromagnetic", "kind_of_order_is_decided_in_this_method": false}, "notes_on_the_results": {"notes": ["The basins leave out 4% of the cell, where the density is under 0.001 electrons per bohr³.", "The remaining notes are on the crystal's structure and ground state.", "The crystal's relaxation began in space group P312 with 9 atoms in the primitive cell, and didn't keep that symmetry.", "The magnetic order is undecided, since the lowest states are too close to rank with confidence. The spins lie 7.3 Å or more apart and hardly couple, so they would be paramagnetic at all but the lowest temperatures."]}, "run_times": {"this_property": ["Our DFT code, r²SCAN+U+rVV10 single point with Bader charges (9 atoms, 108 k-points, spin-polarised): 65 s on 16 vCPUs (Intel Xeon)."]}}